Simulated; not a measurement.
{"formula": "Sc4PbC2S", "space_group": "P-6m2", "property": "optical response and colour of a metal", "method": {"name": "r²SCAN", "program": "dft", "known_error": "In our tests on 21 metals, its reflectance near 633 nm missed the measured one by 4 percentage points in the median, but by 19 to 28 in copper, TiN and AuAl₂, and in an earlier test by 38 in VN."}, "notes": ["The spectrum is that of independent particles, without local fields or spin–orbit coupling. The free electrons' damping isn't calculated, but taken as 0.1 eV. The transitions between bands are smeared by 0.1 eV, and their lifetimes, which would smooth peaks and dips, are left out.", "A reflectance is a flat surface's at normal incidence, and the colour is that of its mirror reflection in daylight. They and ε are means over polarisations. The film is free-standing and has that mean ε, and the sunlight is AM1.5G. The sphere is far smaller than the wavelength, and a value for a range is a mean over photon energy.", "The lowest plasmon is taken as the first energy at which ε₁ rises through zero with an ε₂ under 2, or under 5 if that zero is sharp. The strongest peak of energy loss can lie far higher. Over 8 eV ε₁ often grazes zero, so the plasmon can be many eV wide, and another zero could have counted. Its energy hasn't been tested against measurement."], "values": {"unscreened_plasma_energy_of_free_electrons_eV": 3.74, "least_unscreened_plasma_energy_over_polarisations_eV": 0.27, "polarisation_of_plasmon_and_onset": "across c", "lowest_plasmon_eV": 14.26, "interband_onset_eV": 0.7, "reflectance_percent": {"450 nm": 40, "550 nm": 45, "633 nm": 47, "650 nm": 47}, "permittivity_at_633_nm": {"ε1": 6.6, "ε2": 15}, "interband_ε2": {"0.5 eV": 2.0, "0.75 eV": 1.9, "1 eV": 3.6, "1.25 eV": 9.2, "1.5 eV": 10, "2 eV": 15, "3 eV": 9.1, "5 eV": 7.8}, "colour_CIELAB": {"L*": 73, "a*": 1, "b*": 7, "C*": 7}, "sunlight_absorbed_by_an_opaque_piece_percent": 56, "daylight_through_a_10_nm_film_percent": 34, "width_of_hyperbolic_range_eV": 0.4, "absorption_of_a_small_sphere_in_water_um2_per_um3": {"400 to 700 nm": 16, "700 to 1350 nm": 6.1}, "mean_interband_ε2_from_800_to_2500_nm": 5.3}, "structure": {"cell": {"a": 3.427, "c": 13.439}, "sites": [["Sc", "2g", 0, 0, 0.3695], ["Sc", "2h", "1/3", "2/3", 0.1896], ["Pb", "1a", 0, 0, 0], ["C", "2i", "2/3", "1/3", 0.2766], ["S", "1d", "1/3", "2/3", 0.5]], "relaxed_in": "r²SCAN", "starting_structure": "a calculated one from the Open Quantum Materials Database"}, "ground_state": {"method": "r²SCAN", "program": "dft", "energy_above_hull_meV_per_atom": 0, "magnetic_order": "none"}, "notes_on_the_results": {"notes": ["The free electrons' plasma energy is 3.74 eV (4.6 across c and 0.3 along c). The plasmon is given for light polarised across c, where the crystal conducts best. That polarisation's ε₁ first rises through zero at 1.00 eV, but with an ε₂ of 5.1 that is too damped to count as a plasmon. The lowest zero that is sharp, or has little loss, is the plasmon at 14.26 eV.", "Up to 8 eV, the mean ε₂ of the transitions between bands has local peaks of 15 at 1.9 eV and 12 at 3.8 eV. For light polarised across c, the ε₂ of the transitions between bands first reaches 1 at 0.70 eV. A clear window, in which it stays under 1 just above the plasmon, is looked for only where the plasmon lies under 5 eV.", "At 633 nm, by axis, ε is 1.3 + 18i across c and 17 + 8.8i along c. Depending on the polarisation, it reflects 51% across c and 41% along c, a contrast of 10 points.", "Between 0.5 and 5 eV, a small sphere of it in water absorbs with its most prominent peak at 0.95 eV, where its cross-section for each volume is 14 μm² per μm³ and ε is −3.0 + 5.0i for the polarisation that absorbs most. By 5 eV that cross-section has risen further, to 53. The sphere's plasmon needs ε₁ near −3.5 and a small ε₂.", "From 0.51 eV to 0.91 eV the crystal is hyperbolic: ε₁ is negative for one polarisation and positive for another, and in both larger in size than ε₂. The loss matters least at 0.56 eV, where ε is −48 + 12i across c and 9.0 + 1.5i along c. Its lower end is set by the positive ε₁, and just beyond it ε is 3.9 + 5.6i along c. Its upper end is set by the negative ε₁, and just beyond it ε is −4.9 + 5.0i across c."]}, "run_times": {"this_property": ["r²SCAN single point with independent-particle optics (8 atoms, 676 k-points, 98 bands, k·p interpolation between the k-points): 63 s on 4 vCPUs (Intel Xeon)."]}}